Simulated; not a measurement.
{"formula": "BaGe4O9", "space_group": "P321", "property": "point defect", "of": {"defect": "O vacancy", "site": ["O", "6g", 0.2502, 0.5137, 0.3256]}, "method": {"name": "HSE06 supercell at one k-point, with the atoms relaxed from where r²SCAN left them after a search in PBEsol, and corrected for its size, with r²SCAN's changes of energy in a larger supercell of 168 atoms", "program": "VASP 6.6.1, with our DFT code for the band gap and the permittivities, and pydefect 0.10.1 for the correction", "known_error": "Seven anion vacancies' levels were 0.5 eV from measured ones on average; those tests had no larger supercell and no relaxation in the hybrid."}, "notes": ["An element's sites are numbered in the order in which the structure lists them.", "The remaining notes are on the crystal's structure and ground state.", "The gap in r²SCAN is typically 20 to 30% too narrow, by our tests."], "caution": "Some of these results are doubtful; see the notes after them.", "values": {"host_band_gap_eV": 5.26, "stable_charges": [2, 0], "further_charges_may_be_stable": true, "transition_levels": [{"charges": "+2/0", "above_valence_band_eV": 2.86, "below_conduction_band_eV": 2.4}]}, "structure": {"cell": {"a": 11.649, "c": 4.755}, "sites": [["Ba", "3e", 0.332, 0, 0], ["Ge", "1a", 0, 0, 0], ["Ge", "2d", "1/3", "2/3", 0.1011], ["Ge", "3f", 0.821, 0, 0.5], ["Ge", "6g", 0.1498, 0.6625, 0.5916], ["O", "3f", 0.5179, 0, 0.5], ["O", "6g", 0.0636, 0.1518, 0.2352], ["O", "6g", 0.1115, 0.7868, 0.6916], ["O", "6g", 0.182, 0.5885, 0.8752], ["O", "6g", 0.2502, 0.5137, 0.3256]], "relaxed_in": "r²SCAN", "starting_structure": "a calculated one from the Materials Project"}, "ground_state": {"method": "r²SCAN", "program": "our DFT code", "energy_above_hull_meV_per_atom": 0, "magnetic_order": "none"}, "notes_on_the_results": {"notes": ["The perfect crystal gains by a distortion that a defect or a carrier set off in another calculation, so it is probably unstable at 0 K, and these numbers are for the undistorted form.", "Charges from +2 to 0 were calculated, in a supercell of 84 atoms whose images lie 9.5 Å apart. There, at one mean-value k-point, away from Γ, VASP relaxed 27 defect structures with PBEsol, and then, with r²SCAN, the best at each charge that the defect held. A relaxation stops, often at its first step in the second functional, once it is predicted to gain under 4 meV more in the first or 8 meV in the second, and that gain is counted. One that runs out of steps may have up to 50 meV left. The size correction (after Kumagai and Oba) uses a static permittivity of 9.8 to 12.0 by axis. Each of three sites of O had its own search through the charges. The numbers here are for the site O5, on which the defect costs least in r²SCAN, to within 0.1 eV, in mid-gap. Of the five sites that O has, only three were calculated.", "VASP then relaxed the perfect cell and three of the defect's structures in HSE06, on the same lattice. The perfect cell's atoms moved by up to 0.01 Å, which gained 0.05 eV, and the defect's structures were given the same moves beforehand. The valence-band top is the perfect cell's highest level, moved by r²SCAN's step from its k-point to the true top. The gap of 5.26 eV is HSE06's by our DFT code on r²SCAN's structure, plus the 0.06 eV by which relaxing widened it at the cell's k-point.", "With r²SCAN, VASP also relaxed the states that are stable or nearly so in a larger supercell, of 168 atoms whose images lie 12.6 Å apart, and corrected them likewise. That changed their energies by +0.20 eV at +2, +0.02 eV at +1 and +0.02 eV at 0. HSE06 wasn't run in that cell, and its energies at those charges are given the same changes.", "As the Fermi level rises through the gap, the defect's charge goes from +2 to 0. (+2/0) lies 2.86 eV above the valence-band top and 2.40 eV below the conduction-band bottom. It takes more than one electron at once (negative U), and there the charge +1 lies 0.32 eV higher.", "Counting from the valence-band top, the study from r²SCAN's energies, in HSE06's gap of 5.20 eV on r²SCAN's structure, has (+2/0) at 2.74 eV.", "At a charge of +2, its 2 nearest Ge (at first 1.74 to 1.87 Å away) move about 0.2 Å outwards. At a charge of 0, its 2 nearest Ge (at first 1.74 to 1.87 Å away) move by up to 0.3 Å inwards.", "The defect's own relaxation in HSE06 gained 0.05 eV at +2, 0.02 eV at +1 and 0.01 eV at 0.", "The following capture's numbers are only for information, and aren't settled, since one of its two states isn't counted as stable. At a charge of +1 the defect can capture an electron from the conduction-band bottom, which frees 2.71 eV. The atoms then move, by 5.2 amu^½ Å in mass-weighted distance, and give 1.72 eV to phonons, so the emission peaks at 0.99 eV. Of that relaxation, 0.39 eV is the correction for the cell's size, mostly for the ions' polarisation beyond it. The motion and its forces are only those within the cell. By the forces that set off that motion, the phonons' mean energy is 53 meV, and so the Huang–Rhys factor is 33. That makes the band 0.71 eV wide at half its height in the cold, and 0.81 eV at 300 K. The two states' parabolas cross 0.14 eV up, which is the classical barrier to capture without light. Any error in HSE06's gap passes into these energies. This capture is at the level (+1/0), 2.55 eV above the valence-band top and 2.71 eV below the conduction-band bottom. That isn't among the levels above, since the state at a charge of +1 misses being stable by 0.32 eV where it comes nearest. In that state, with one unpaired electron and 43% of the atoms' spin on one Ge, its 2 nearest Ge (at first 1.74 to 1.87 Å away) move about 0.05 Å outwards.", "No run was made at a negative charge, since the search stops where PBEsol shows no level of the defect's own for more electrons, so such a state isn't ruled out.", "The levels on the other sites are only for information, and are from r²SCAN's energies in the first supercell, counted from HSE06's valence-band top. On O4 it costs 0.17 eV more in mid-gap, and has (+2/0) at 2.78 eV. On O3 it costs 0.14 eV more in mid-gap, and has (+2/0) at 2.85 eV; (0/−2) at 4.43 eV. Another site is within 0.1 eV of the cheapest somewhere in the gap, and its acceptor level may differ from the reported site's by over 0.25 eV, so the real crystal may have both sites' levels.", "HSE06 often makes so wide a gap too narrow, by a few tenths of an eV or, in the widest, by over 2 eV, so levels may lie further from one edge or both than is given, and one just inside the true gap may be missed."]}, "run_times": {"this_property": ["Our DFT code, r²SCAN single point (42 atoms, 20 k-points): 28 s on 4 vCPUs (Intel Xeon 6975P-C).", "Our DFT code, HSE06 single point with band energies (42 atoms, 16 k-points, bands at 3 k-points): 3.6 min on 16 vCPUs (AMD EPYC).", "Our DFT code, r²SCAN single point with band energies (42 atoms, 45 k-points, bands at 4 k-points): 58 s on 4 vCPUs (Intel Xeon 6975P-C).", "Our DFT code, r²SCAN DFPT Γ-point phonons, permittivity and Born charges with their ground state (42 atoms, 20 k-points, further k-points of its own for the field's response): 2.7 min on 16 vCPUs (AMD EPYC).", "pydefect, finite-size charge corrections, 31 runs: 2 to 4 s each on 4 vCPUs, summing to 67 s.", "Its runs, timed or not, include those on the perfect crystal, and the semilocal search for the defect's structures."]}}